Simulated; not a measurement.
{"formula": "K2Ag2NpTe4", "space_group": "C2/m", "property": "Mössbauer parameters", "of": {"nucleus": "237Np"}, "method": {"name": "r²SCAN+rVV10", "program": "dft", "known_error": "In our tests its isomer shifts missed 6 measured ones by 6 mm/s on average, of a range of 92."}, "notes": ["The parameters are for atoms at rest. They are calculated with harder PAW data than usual. Velocities are for the γ ray of 59.54 keV. The coupling is eQVzz, for the ground level's tabulated quadrupole moment Q of +3886 mb (Stone, IAEA, INDC(NDS)-0833, 2021).", "The isomer shift is against NpAl₂, from the density at the nucleus by a straight line that is fitted to the measured shifts of 6 sites. So few sites, of which only one is in a metal, make the known error itself unsure. The one of Np(VI) was missed by 16 mm/s when it was left out of the fit. We haven't compared this nucleus's calculated couplings with measured ones.", "Spin–orbit coupling is left out, which can move the gradients at and beside Np and Te. In our tests it moved some heavy elements' by next to nothing, and Bi's in Bi₂Se₃ by over half.", "The gradients are those of the magnetic state, whose order, uneven filling of the orbitals or slight distortion can give a site a gradient or an asymmetry that the structure's symmetry forbids.", "The remaining notes are on the crystal's structure and ground state.", "A partly filled 5f shell has several states in r²SCAN, and a calculation can end in one that is up to 0.1 eV per atom above the lowest, with another gap and another ranking of the magnetic orders.", "The ground state's moments on neptunium are the spins alone, without the orbital moments that spin–orbit coupling brings. The real moments on neptunium, and their order, may be quite different, or they may vanish.", "r²SCAN+rVV10 can choose the wrong magnetic order, or give one to a crystal that really has none."], "caution": "The crystal's structure or ground state is in some doubt; see the notes after the results.", "values": {"sites": {"Np": {"isomer_shift_mm_per_s": 8, "quadrupole_coupling_mm_per_s": null}}}, "structure": {"cell": {"a": 16.156, "b": 4.454, "c": 8.398, "beta": 110.59}, "sites": [["K", "4i", 0.1332, 0, 0.5735], ["Ag", "4i", 0.3149, 0, 0.0118], ["Np", "2a", 0, 0, 0], ["Te", "4i", 0.1982, 0, 0.2056], ["Te", "4i", 0.488, 0, 0.2465]], "relaxed_in": "r²SCAN+rVV10", "starting_structure": "a calculated one from the Alexandria database"}, "ground_state": {"method": "r²SCAN+rVV10", "program": "dft", "energy_above_hull_meV_per_atom": 0, "magnetic_order": "antiferromagnetic"}, "notes_on_the_results": {"notes": ["At Np the calculation gives a quadrupole coupling eQVzz of ±16.12 mm/s, from Vzz = ±8.24 and η = 0.99, with Vzz in 10²¹ V/m².", "No quadrupole coupling is given as a value, since the f shell may be partly filled, and this calculation can't be relied on for which of its orbitals are filled.", "No hyperfine field is given, since at Np it usually comes mostly from the 5f electrons' orbital moment, which needs spin–orbit coupling.", "The remaining notes are on the crystal's structure and ground state.", "The ground state's band edges weren't searched for again with spin–orbit coupling, so its gap with that may be too wide.", "In r²SCAN+rVV10, a gap as narrow as this crystal's is often half the real one, or less."]}, "run_times": {"this_property": ["r²SCAN+rVV10 single point with electric field gradients (18 atoms, 80 k-points, spin-polarised, 800 eV cutoff): 17 min on 16 vCPUs (Intel Xeon)."]}}